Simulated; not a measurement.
{"formula": "SrMgPt2Zn", "space_group": "I-4m2", "property": "Bader charges", "method": {"name": "r²SCAN, with Bader's analysis of the density", "program": "our DFT code", "known_error": "In our tests on over 100 crystals, our DFT code's and VASP's mean charges of an element differed by 0.01 e in the median, and by about 0.3 e at most, in perchlorates, where our DFT code's match a calculation with all the electrons."}, "notes": ["A Bader charge is not an oxidation state: in a salt it's usually smaller, and in an alloy it also counts how the atoms share the space.", "Our own script averages the atoms' charges, and gives any maximum of the density on a bond between two like atoms of a non-metal or metalloid to those atoms.", "Electrons between the atoms, as in an electride, count as an atom's unless the density has a maximum there.", "The values leave out spin–orbit coupling."], "values": {"mean_charges_e": {"Sr": 1.42, "Mg": 1.56, "Pt": -1.6, "Zn": 0.21}, "mean_basin_volumes_Å3": {"Sr": 18.2, "Mg": 6.2, "Pt": 30.9, "Zn": 16.3}}, "structure": {"cell": {"a": 4.199, "c": 11.616}, "sites": [["Sr", "2a", 0, 0, 0], ["Mg", "2c", 0, 0.5, 0.25], ["Pt", "4e", 0, 0, 0.3858], ["Zn", "2d", 0, 0.5, 0.75]], "relaxed_in": "r²SCAN", "starting_structure": "a calculated one from the Alexandria database"}, "ground_state": {"method": "r²SCAN", "program": "our DFT code", "energy_above_hull_meV_per_atom": 21, "magnetic_order": "none"}, "run_times": {"this_property": ["Our DFT code, r²SCAN single point with Bader charges (5 atoms, 864 k-points): 10 s on 4 vCPUs (AMD EPYC)."]}}